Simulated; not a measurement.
{"formula": "Pd5SnBi", "space_group": "P4/mmm", "property": "optical response and colour of a metal", "method": {"name": "r²SCAN", "program": "dft", "known_error": "In our tests on 21 metals, its reflectance near 633 nm missed the measured one by 4 percentage points in the median, but by 19 to 28 in copper, TiN and AuAl₂, and in an earlier test by 38 in VN."}, "notes": ["The spectrum is that of independent particles, without local fields or spin–orbit coupling. The free electrons' damping isn't calculated, but taken as 0.1 eV. The transitions between bands are smeared by 0.1 eV, and their lifetimes, which would smooth peaks and dips, are left out.", "A reflectance is a flat surface's at normal incidence, and the colour is that of its mirror reflection in daylight. They and ε are means over polarisations. The film is free-standing and has that mean ε, and the sunlight is AM1.5G. The sphere is far smaller than the wavelength, and a value for a range is a mean over photon energy.", "The lowest plasmon is taken as the first energy at which ε₁ rises through zero with an ε₂ under 2, or under 5 if that zero is sharp."], "values": {"unscreened_plasma_energy_of_free_electrons_eV": 4.42, "least_unscreened_plasma_energy_over_polarisations_eV": 4.02, "polarisation_of_plasmon_and_onset": "along c", "lowest_plasmon_eV": null, "interband_onset_eV": null, "reflectance_percent": {"450 nm": 56, "550 nm": 63, "633 nm": 68, "650 nm": 69}, "permittivity_at_633_nm": {"ε1": -13, "ε2": 22}, "interband_ε2": {"0.5 eV": 82, "0.75 eV": 54, "1 eV": 38, "1.25 eV": 31, "1.5 eV": 31, "2 eV": 20, "3 eV": 9.7, "5 eV": 6.1}, "plasmonic_quality_−ε1/ε2_at_633_nm": 0.59, "colour_CIELAB": {"L*": 84, "a*": 2, "b*": 7, "C*": 7}, "sunlight_absorbed_by_an_opaque_piece_percent": 36, "daylight_through_a_10_nm_film_percent": 25, "width_of_hyperbolic_range_eV": 0.0, "absorption_of_a_small_sphere_in_water_um2_per_um3": {"400 to 700 nm": 19, "700 to 1350 nm": 4.0}, "mean_interband_ε2_from_800_to_2500_nm": 44}, "structure": {"cell": {"a": 4.024, "c": 7.786}, "sites": [["Pd", "1a", 0, 0, 0], ["Pd", "4i", 0, 0.5, 0.2531], ["Sn", "1c", 0.5, 0.5, 0], ["Bi", "1b", 0, 0, 0.5]], "relaxed_in": "r²SCAN", "starting_structure": "a calculated one from the Open Quantum Materials Database"}, "ground_state": {"method": "r²SCAN", "program": "dft", "energy_above_hull_meV_per_atom": 34, "magnetic_order": "none"}, "notes_on_the_results": {"notes": ["The free electrons' plasma energy is 4.42 eV (4.0 across c and 5.1 along c). The plasmon is given for light polarised along c, where the crystal conducts best. That polarisation's ε₁ first rises through zero at 7.28 eV, but with an ε₂ of 3.1 that is too damped to count as a plasmon. With such a loss a zero counts only if its width is under a fifth of its energy, and this one's width is more than that energy. That polarisation has no plasmon up to 24 eV.", "Up to 8 eV, the mean ε₂ of the transitions between bands has a local peak of 83 at 0.5 eV. For light polarised along c, the ε₂ of the transitions between bands is already over 1 at 0.3 eV, the lowest energy that is looked at, so no onset is given.", "The absorption of a small sphere of it in water has no strong, clear peak between 0.5 and 5 eV, but rises to 73 μm² per μm³ by 5 eV. The sphere's plasmon needs ε₁ near −3.5 and a small ε₂.", "From 1.03 eV to 1.66 eV, ε₁ is negative for one polarisation and positive for another, and that is the widest of several such stretches. But to count as hyperbolic it has to be larger in size than ε₂ in both, and no such range is 0.05 eV wide. Within that stretch it comes nearest at 1.26 eV, where ε is 2.8 + 32i across c and −23 + 31i along c."]}, "run_times": {"this_property": ["r²SCAN single point with independent-particle optics (7 atoms, 486 k-points, 124 bands, k·p interpolation between the k-points): 1.7 min on 4 vCPUs (AMD EPYC)."]}}